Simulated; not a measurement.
{"reaction": "TeMe2 + H2O → TeMe(OH) + CH4", "what": "Exchange of Me in dimethyltellurium with H2O, in the gas", "ligands": {"Me": "methyl", "OH": "hydroxo"}, "about": "Each species is calculated as one uncharged molecule in vacuum, in its lowest form found, whatever its form in a real solid, liquid or vapour. Molecules are chosen to fill series, and some have never been made.", "series": ["Exchange of Me in MMe2 with H2O, in the gas", "Exchange of X in TeX2 with H2O, in the gas"], "method": {"program": "The DFT code, in Gaussian basis sets, with all electrons and scalar relativity (X2C).", "structures": "Shapes, conformers and spins were searched with the learned potential OrbMol-v2. The lowest few of each spin were then relaxed in PBE0-D3(BJ), which also gave the harmonic vibrations. That used x2c-TZVPPall on C and H, and the energies' basis on other atoms.", "energies": "Single points on those structures, each with a search for lower electronic states, in x2c-TZVPPall (quadruple zeta from K on) with added diffuse functions, and with no counterpoise correction. Open shells are unrestricted, and so is a singlet where that lowers it. Each species has the spin that is lowest in ωB97M-V, which is the main method. ωB97M(2) is a double hybrid.", "CCSD(T)": "On restricted Hartree–Fock orbitals, in x2c-TZVPPall, plus MP2's change on going to x2c-QZVPPall with added diffuse functions. Hf to Hg instead have cc-pwCVTZ-PP and cc-pwCVQZ-PP, with core potentials. The valence is correlated, with any shells just under it, and the rest is frozen. It isn't extrapolated to a complete basis.", "thermal_terms": "An ideal gas at 1 bar, of rigid rotors with PBE0-D3(BJ)'s unscaled harmonic vibrations. The entropy of modes under about 100 cm⁻¹ is damped by Grimme's formula. Only one conformer counts, so entropies and free energies of floppy molecules are rough. All the methods share these terms, and the spin–orbit shift.", "charges_and_bond_orders": "Intrinsic charges and spin populations come from the DFT code's own form of intrinsic atomic orbitals, and bond orders are Wiberg–Mayer indices in similar orbitals.", "spin_orbit_coupling": "Its shift is that of self-consistent two-component PBE0, in a triple-zeta basis with spin–orbit core potentials on heavy atoms. A light degenerate radical has its first-order lowering instead, and a free F, Cl or Br atom has its hydride's shift plus that lowering (an atom's from the DFT code's built-in PBE atom)."}, "check_against_measurements": "This reaction counts as unchecked, as the check had too few cases like it. On 30 measured exchange enthalpies (nearly all the mean, per ligand, of replacing all of a centre's halides, methyls or hydrides with HF or water), ωB97M-V is off by a mean of 5 kJ/mol (11%), and passes the marks that were set beforehand.", "check_of_the_search": "Of 139 random reactions that were searched again, with 2.5 times the effort and other random starts, 0 of 263 species and 2 of 32 saddles came out over 4 kJ/mol lower. The largest fall in a barrier was 41 kJ/mol (13%). The reaction enthalpies moved by a mean of 0.1 kJ/mol (0.04%). That leaves out 1 whose repeat hadn't ended.", "products_less_reactants": {"enthalpy_at_298_K_kJ_per_mol": {"ωB97M-V": 12.8, "PBE0-D3(BJ)": 18.1, "r²SCAN-D4": 8.3, "ωB97M(2)": 13.2, "CCSD(T)": 19.2}, "agreement": "The 5 values agree on its sign. They span 11 kJ/mol, or 85% of ωB97M-V's.", "its_parts_kJ_per_mol": {"ωB97M-V electronic energy": 15.0, "spin–orbit shift": -1.1, "PBE0-D3(BJ) zero-point energy": 0.1, "heating to 298 K": -1.2}, "PBE0-D3(BJ)_entropy_at_298_K_J_per_mol_K": -1, "ωB97M-V_Gibbs_energy_at_1_bar_kJ_per_mol": {"298 K": 13, "500 K": 13, "700 K": 14}, "D3(BJ)_dispersion's_part_of_PBE0's_value_kJ_per_mol": 2.7}, "barrier": {"path": "One step, in the reactant's spin, in which one molecule of the co-reactant binds to the centre, and passes a hydrogen to the leaving ligand's donor atom. No other mechanism was searched, and one may be faster. Any complex of the two reactants isn't calculated here. Where a Lewis acid meets a base such as NH3 or H2O, the barrier from their complex can be higher by 100 kJ/mol or more.", "search": "It's the lowest found in 16 tries with the learned potential OrbMol-v2, refined in PBE0-D3(BJ). It was followed downhill to both sides in PBE0-D3(BJ) too.", "check_against_measurements": "This kind of step is unchecked, as the check had no such case. A check on 9 measured activation energies (of β-hydride elimination from alkyls of B, Al and Ga, and of the decay of SiH4, Si2H6 and GeH4) missed its marks, as only 5 gave a saddle in PBE0. With ωB97M-V added for such saddles, 9 of the same cases give one, and ωB97M-V is off by a mean of 10 kJ/mol (6.3%), and most on Si2H6, whose saddle lies under its products. Its changes between like molecules are 83% off, and too few are clear for a verdict.", "from_the_separate_reactants_to_the_saddle_without_tunnelling": {"enthalpy_at_298_K_kJ_per_mol": {"ωB97M-V": 253.2, "PBE0-D3(BJ)": 240.9, "r²SCAN-D4": 226.7, "ωB97M(2)": 258.8, "CCSD(T)": 261.9}, "agreement": "The 5 values agree on its sign. They span 35 kJ/mol, or 14% of ωB97M-V's.", "its_parts_kJ_per_mol": {"ωB97M-V electronic energy": 269.4, "spin–orbit shift": -3.6, "PBE0-D3(BJ) zero-point energy": -7.3, "heating to 298 K": -5.4}, "PBE0-D3(BJ)_entropy_at_298_K_J_per_mol_K": -146, "ωB97M-V_Gibbs_energy_at_1_bar_kJ_per_mol": {"298 K": 297, "500 K": 326, "700 K": 354}, "D3(BJ)_dispersion's_part_of_PBE0's_value_kJ_per_mol": -6.7}, "saddle_in_PBE0-D3(BJ)": {"imaginary_wavenumber_cm⁻¹": 1549, "breaking": [{"bond": "O–H", "length_Å": 1.31, "order": 0.32}, {"bond": "Te–C", "length_Å": 2.616, "order": 0.31}], "forming": [{"bond": "C–H", "length_Å": 1.311, "order": 0.49}, {"bond": "Te–O", "length_Å": 2.246, "order": 0.47}], "moving_hydrogen's_intrinsic_charge_e": 0.28, "centre's_intrinsic_charge_e": 0.56, "atoms_Å": "Te 0.000 0.000 0.000; C 1.516 0.751 1.341; H 2.004 -0.044 1.898; H 2.232 1.194 0.642; H 1.134 1.520 2.007; C -0.880 -0.529 2.406; H 0.024 -1.027 2.741; H -1.739 -1.008 2.893; H -0.888 0.520 2.685; O -1.919 -1.163 0.092; H -1.434 -0.922 1.285; H -1.757 -2.067 -0.193"}}, "rates": {"method": "Transition-state theory for this one path, with no tunnelling or recrossing, for a free precursor molecule in 100 Pa of the co-reactant. It's capped where the step or its reverse would outrun the collisions of hard spheres 5 Å across. Where the two bind by over about 90 kJ/mol, most of the precursor can be held as their complex, and reacts more slowly than this. It's the forward rate alone, in the high-pressure limit, so a small molecule at a reactor's pressure can be far slower, and a surface far faster. The rates aren't checked against measurements, and an error of 10 kJ/mol changes one 8-fold at 300 °C. The methods share their entropies, whose error can be tenfold too, and isn't in the spread.", "200 °C": {"log10_of_the_rate_per_s": {"ωB97M-V": -25.6, "PBE0-D3(BJ)": -24.2, "r²SCAN-D4": -22.6, "ωB97M(2)": -26.2, "CCSD(T)": -26.5}, "spread_across_methods_in_powers_of_ten": 3.9, "in_ωB97M-V": {"set_by": "the saddle", "ΔH_kJ_per_mol": 254, "log10_of_the_prefactor_of_exp(−ΔH/RT)_per_s": 2.5}}, "300 °C": {"log10_of_the_rate_per_s": {"ωB97M-V": -20.6, "PBE0-D3(BJ)": -19.5, "r²SCAN-D4": -18.2, "ωB97M(2)": -21.1, "CCSD(T)": -21.4}, "spread_across_methods_in_powers_of_ten": 3.2, "in_ωB97M-V": {"set_by": "the saddle", "ΔH_kJ_per_mol": 255, "log10_of_the_prefactor_of_exp(−ΔH/RT)_per_s": 2.6}}, "400 °C": {"log10_of_the_rate_per_s": {"ωB97M-V": -17.1, "PBE0-D3(BJ)": -16.1, "r²SCAN-D4": -15.0, "ωB97M(2)": -17.5, "CCSD(T)": -17.7}, "spread_across_methods_in_powers_of_ten": 2.7, "in_ωB97M-V": {"set_by": "the saddle", "ΔH_kJ_per_mol": 256, "log10_of_the_prefactor_of_exp(−ΔH/RT)_per_s": 2.8}}}, "species": [{"species": "TeMe2", "name": "dimethyltellurium", "formula": "C2H6Te", "spin": "singlet", "starts_relaxed": {"by the learned potential": 16, "by DFT, until clearly higher": 1}, "in_PBE0-D3(BJ)": {"bonds_to_the_centre": [{"ligand": "Me", "count": 2, "distances_Å": {"Te–C": 2.135}, "bond_order": 1.0, "relaxed_force_constant_N_per_m": 224, "ligand's_intrinsic_charge_e": -0.14}], "angles_degrees": {"C–Te–C": [94]}, "centre's_charge_e": {"intrinsic": 0.29, "Bader": 0.43}, "dipole_moment_D": 1.35, "highest_filled_level_eV": -5.67, "orbital_gap_eV": 5.1, "zero_point_energy_kJ_per_mol": 191.9, "entropy_at_298_K_J_per_mol_K": 313, "strongest_harmonic_infrared_bands_[cm⁻¹,km/mol]": [[857, 13], [901, 22], [1459, 27], [3073, 27], [3176, 9]], "atoms_Å": "Te 0.000 0.000 0.000; C 2.052 -0.166 0.567; H 2.306 -1.211 0.728; H 2.648 0.232 -0.251; H 2.233 0.417 1.467; C -0.739 -0.852 1.814; H -0.430 -0.242 2.659; H -0.372 -1.870 1.918; H -1.826 -0.861 1.750"}}, {"species": "H2O", "name": "water", "formula": "H2O", "smiles": "O", "spin": "singlet"}, {"species": "TeMe(OH)", "name": "hydroxo(methyl)tellurium", "formula": "CH4OTe", "spin": "singlet", "starts_relaxed": {"by the learned potential": 32, "by DFT, until clearly higher": 3}, "in_PBE0-D3(BJ)": {"bonds_to_the_centre": [{"ligand": "Me", "count": 1, "distances_Å": {"Te–C": 2.127}, "bond_order": 0.98, "relaxed_force_constant_N_per_m": 222, "ligand's_intrinsic_charge_e": -0.15}, {"ligand": "OH", "count": 1, "distances_Å": {"Te–O": 1.968}, "bond_order": 0.82, "relaxed_force_constant_N_per_m": 320, "ligand's_intrinsic_charge_e": -0.43}], "angles_degrees": {"C–Te–O": [96]}, "centre's_charge_e": {"intrinsic": 0.58, "Bader": 0.77}, "dipole_moment_D": 1.84, "highest_filled_level_eV": -5.98, "orbital_gap_eV": 4.51, "zero_point_energy_kJ_per_mol": 131.2, "entropy_at_298_K_J_per_mol_K": 315, "strongest_harmonic_infrared_bands_[cm⁻¹,km/mol]": [[344, 77], [615, 64], [1015, 52], [1459, 10], [3886, 95]], "atoms_Å": "Te 0.000 0.000 0.000; C -0.617 0.852 -1.849; H -1.684 0.684 -1.973; H -0.070 0.329 -2.636; H -0.379 1.912 -1.879; O -1.309 0.963 1.110; H -0.899 1.772 1.423"}}, {"species": "CH4", "name": "methane", "formula": "CH4", "smiles": "C", "spin": "singlet"}], "run_times": ["search over shapes, conformers and spins, with the learned potential OrbMol-v2, 4 runs (3 to 9 atoms): 13 to 38 s each on 4 vCPUs (AMD EPYC).", "PBE0-D3(BJ) relaxations and vibrations, in the DFT code, 4 runs (3 to 9 atoms): 7 to 146 s each on 4 vCPUs (AMD EPYC).", "single points in four functionals, with PBE0's charges and bond orders, in the DFT code, 5 runs (3 to 12 atoms): 13 to 140 s each on 4 vCPUs (AMD EPYC).", "PBE0 single points without and with spin–orbit coupling, in the DFT code, 5 runs (3 to 12 atoms): 3 to 11 s each on 4 vCPUs (AMD EPYC).", "CCSD(T) in a triple-zeta basis, and MP2 in a quadruple-zeta one, in the DFT code, 2 runs (7 to 9 atoms): 19 to 29 s each on 8 vCPUs (AMD EPYC, Intel Xeon).", "CCSD(T) in a triple-zeta basis, and MP2 in a quadruple-zeta one, in the DFT code, 2 runs (3 to 5 atoms): 3 to 5 s each on 4 vCPUs (AMD EPYC).", "search for the saddle point, with the learned potential OrbMol-v2 (12 atoms): 233 s on 4 vCPUs (AMD EPYC).", "PBE0-D3(BJ) saddle search and vibrations, in the DFT code (12 atoms): 239 s on 4 vCPUs (AMD EPYC).", "CCSD(T) in a triple-zeta basis, and MP2 in a quadruple-zeta one, in the DFT code (12 atoms): 43 s on 16 vCPUs (AMD EPYC)."]}